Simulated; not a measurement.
{"formula": "Ni2TiIn", "space_group": "Fm-3m", "property": "relaxed structure and ground state", "method": {"name": "r²SCAN+D3", "program": "dft", "in_general": "The crystal is relaxed with density functional theory in a plane-wave PAW code, using r²SCAN+D3, with spin. That is r²SCAN, a meta-GGA functional, with the D3(BJ) correction for dispersion forces. DFT starts from a learned potential's guess (PET-MAD or PET-OMat) where that lies near the starting structure, and from the starting structure too where the guess goes far. A few collinear magnetic orders are tried wherever a moment survives, and the relaxation keeps the starting symmetry unless such an order lowers it. All this is at 0 K, for perfectly ordered crystals, without zero-point energy, spin–orbit coupling or a Hubbard U. D3 adds an attraction between pairs of atoms, whose strength goes by their elements and their numbers of neighbours. It is used with Becke–Johnson damping and without its three-body term. D4 has one, but its pair terms differ too, since they depend on charges and have other fitted numbers. In the binding between layers, chains or molecules, that difference outweighed the triples in about half of 38 crystals that we compared. For some elements the pairs' strength can change abruptly with the number of neighbours, which put steps of up to 75 meV per atom in the energies of their measured crystals as we scaled the cells. Such steps turned up with Cr, Mn, Fe, Co, Ni, Ge, Mo, Tc, Ru, Pd, In, Sn, W, Re, Tl and Pb, though seldom with some of them."}, "notes": ["The dispersion term of r²SCAN+D3 can change abruptly with an atom's number of neighbours. As we scaled measured crystals' cells, this put steps of up to 15 meV per atom in the energies of some with Ni, and of up to 5 meV per atom in the energies of some with In. We didn't check this crystal or its elements' references for such a step. One could make its cell and energy wrong."], "values": {"volume_Å3_per_atom": 13.72, "density_g_per_cm3": 8.47, "formation_energy_eV_per_atom": -0.386, "band_gap_eV": 0.0, "magnetic_order": "none"}, "structure": {"cell": {"a": 6.033}, "sites": [["Ni", "8c", 0.25, 0.25, 0.25], ["Ti", "4a", 0, 0, 0], ["In", "4b", 0.5, 0.5, 0.5]], "relaxed_in": "r²SCAN+D3", "starting_structure": "a calculated one from the Materials Project", "before_relaxation": {"space_group": "Fm-3m", "cell": {"a": 6.126}, "sites": [["Ni", "8c", 0.25, 0.25, 0.25], ["Ti", "4a", 0, 0, 0], ["In", "4b", 0.5, 0.5, 0.5]]}}, "notes_on_the_results": {"notes": ["Relaxed Ni₂TiIn: space group Fm-3m, 4 atoms in the primitive cell, 13.72 Å³ per atom, 8.47 g/cm³", "Neighbours: Ni has 4 In at 2.61 Å, 4 Ti at 2.61 Å and 6 Ni at 3.02 Å. Ti has 8 Ni at 2.61 Å and 6 In at 3.02 Å. In has 8 Ni at 2.61 Å and 6 Ti at 3.02 Å.", "Formation energy: −0.386 eV per atom, from ferromagnetic fcc Ni (space group Fm-3m), ω-Ti (space group P6/mmm; r²SCAN+D3 puts this form 22 meV per atom lower than hcp Ti) and fcc In (space group Fm-3m, not its usual form).", "Magnetism: no moments. No lower state came from starting with parallel or opposed spins.", "Band gap (r²SCAN+D3): none, so it is a metal. The density of states at the Fermi level, averaged over about 0.1 eV, is 0.85 per eV per atom."]}, "run_times": {"this_calculation": ["r²SCAN+D3 single point, 15 runs: from 3 s (4 atoms, 8×8×8 k-mesh, light settings) to 20 s (8 atoms, 256 k-points, spin-polarised, light settings) on 4 vCPUs (AMD EPYC), summing to 2.2 min.", "r²SCAN+D3 relaxation, 2 runs (4 atoms): 5 s (9×9×9 k-mesh, 5 steps) and 10 s (16×16×16 k-mesh, 4 steps) on 4 vCPUs (AMD EPYC).", "r²SCAN+D3 single point with band energies (4 atoms, 9×9×9 k-mesh, bands at 145 k-points): 5 s on 4 vCPUs (AMD EPYC).", "s-dftd3, D3 dispersion energies at several volumes (4 atoms): 1 s on 4 vCPUs (AMD EPYC).", "Together these used 10 vCPU-minutes."]}}